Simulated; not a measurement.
{"formula": "Na3Cr3SnS8", "space_group": "R-3m", "property": "orbital make-up of the electronic states", "method": {"name": "r²SCAN, with Löwdin's projections of the states", "program": "our DFT code", "known_error": "In our tests on 61 crystals, our DFT code and VASP agreed within 0.05 eV on a centre and 1 point on a share nine times in ten, but another choice of orbitals often changes a share by 10 to 60% of itself, and typically moves a centre by 0.1 eV, or by 0.3 for an early metal's d and 0.7 for a metal's p."}, "notes": ["Our DFT code projects the states on free atoms' orbitals, made orthogonal by Löwdin's method, and our own script averages over energy, so counts and shares are approximate.", "A shell's centre is the mean energy of the middle 80% of its filled states, over all its element's atoms, and its marks are the means around their 10% and 90% points. Its count includes its share of the bonds, so a formally empty shell has one too.", "Energies are from the valence-band top, and states are counted down to −17 eV. A shell may have gaps between its marks, so its centre is a mean and needn't be a level. Weight in a distant band can pull a mark far out, and the centre too.", "The shares of the highest filled and the lowest empty state are means over any states that are degenerate with them. Those within 0.3 eV can differ, since a flatter band nearby can outweigh that state.", "The rest of the states lies in shells that aren't named, such as most elements' outer s, or in no orbital, as between the atoms. Most metals' empty p shells aren't projected on, so their neighbours' counts and shares take in part of that weight.", "These states are calculated without spin–orbit coupling, which would split Sn 5p.", "The remaining notes are on the crystal's structure and ground state.", "r²SCAN can choose the wrong magnetic order, or give one to a crystal that really has none."], "caution": "The crystal's structure or ground state is in some doubt; see the notes after the results.", "structure": {"cell": {"a": 7.158, "c": 19.733}, "sites": [["Na", "9d", 0.5, 0, 0.5], ["Cr", "9e", 0.5, 0, 0], ["Sn", "3a", 0, 0, 0], ["S", "6c", 0, 0, 0.267], ["S", "18h", 0.1596, 0.8404, 0.5978]], "relaxed_in": "r²SCAN", "starting_structure": "a calculated one from the Alexandria database"}, "values": {"filled_shells": {"Cr 3d": {"electrons_per_atom": 4.6, "centre_eV": -1.76, "lower_mark_eV": -4.7, "upper_mark_eV": -0.4}, "Sn 5s": {"electrons_per_atom": 1.2, "centre_eV": -7.72, "lower_mark_eV": -13.4, "upper_mark_eV": -4.1}, "Sn 5p": {"electrons_per_atom": 2.0, "centre_eV": null, "lower_mark_eV": null, "upper_mark_eV": -1.7}, "S 3p": {"electrons_per_atom": 4.8, "centre_eV": -2.3, "lower_mark_eV": -4.2, "upper_mark_eV": -0.5}}, "shares_within_0.3_eV_of_the_valence_band_top_percent": {"S 3p": 72, "Cr 3d": 25, "Sn 5p": 1, "the rest": 2}, "shares_within_0.3_eV_of_the_conduction_band_bottom_percent": {"S 3p": 32, "Cr 3d": 31, "Sn 5s": 29, "Sn 5p": 1, "the rest": 7}, "shares_of_the_highest_filled_state_percent": {"S 3p": 76, "Cr 3d": 21, "Sn 5p": 1, "the rest": 2}, "shares_of_the_lowest_empty_state_percent": {"S 3p": 34, "Sn 5s": 31, "Cr 3d": 26, "Sn 5p": 1, "the rest": 9}}, "ground_state": {"method": "r²SCAN", "program": "our DFT code", "energy_above_hull_meV_per_atom": 3, "magnetic_order": "antiferromagnetic"}, "notes_on_the_results": {"notes": ["Part of Sn 5p lies far down, among the s bands, which pull its lower mark down to −12.5 eV, and can pull its centre too, which comes out at −6.13 eV, so neither is given as a value.", "The remaining notes are on the crystal's structure and ground state.", "In its magnetic order, a distortion shifts atoms by up to 0.02 Å, which is averaged out in the structure that is given.", "Without a U, the gap in r²SCAN of a compound with moments on an open d shell can be several times too narrow."]}, "run_times": {"this_property": ["Our DFT code, r²SCAN single point with density of states (30 atoms, 48 k-points, 384-point k-mesh for the density of states, spin-polarised): 5.5 min on 16 vCPUs (Intel Xeon)."]}}